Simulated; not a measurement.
{"formula": "RbAlTe2", "space_group": "I4/mcm", "property": "Bader charges", "method": {"name": "r²SCAN+rVV10, with Bader's analysis of the density", "program": "our DFT code", "known_error": "In our tests on over 100 crystals, our DFT code's and VASP's mean charges of an element differed by 0.01 e in the median, and by about 0.3 e at most, in perchlorates, where our DFT code's match a calculation with all the electrons."}, "notes": ["A Bader charge is not an oxidation state: in a salt it's usually smaller, and in an alloy it also counts how the atoms share the space.", "Our own script averages the atoms' charges, and gives any maximum of the density on a bond between two like atoms of a non-metal or metalloid to those atoms.", "The values leave out spin–orbit coupling.", "The remaining notes are on the crystal's structure and ground state.", "The gap in r²SCAN+rVV10 is typically 20 to 30% too narrow, by our tests.", "With spin–orbit coupling a gap in r²SCAN+rVV10 is usually too narrow, so it needn't be nearer the real one than the gap without."], "values": {"mean_charges_e": {"Rb": 0.78, "Al": 1.99, "Te": -1.38}, "mean_basin_volumes_Å3": {"Rb": 26.7, "Al": 8.6, "Te": 49.8}}, "structure": {"cell": {"a": 8.787, "c": 6.982}, "sites": [["Rb", "4a", 0, 0, 0.25], ["Al", "4b", 0, 0.5, 0.25], ["Te", "8h", 0.1605, 0.6605, 0]], "relaxed_in": "r²SCAN+rVV10", "starting_structure": "a calculated one, made by putting other elements into a structure from the Materials Project or the Crystallography Open Database and relaxing it with the learned potential PET-OMat"}, "ground_state": {"method": "r²SCAN+rVV10", "program": "our DFT code", "energy_above_hull_meV_per_atom": 0, "magnetic_order": "none"}, "run_times": {"this_property": ["Our DFT code, r²SCAN+rVV10 single point with Bader charges (8 atoms, 192 k-points): 29 s on 4 vCPUs (Intel Xeon)."]}}